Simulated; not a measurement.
{"formula": "MoO(PO4)", "space_group": "Fdd2", "property": "relaxed structure and formation energy", "method": {"name": "r²SCAN+U (U = 2.7 eV on Mo)", "program": "dft", "known_error": "On oxides and halides with a U in our tests, it missed measured formation enthalpies by 0.03 eV per atom and volumes by 1% on average. Its competing phases and elements may have used any of our builds. Put on one zero, their energies agreed within 0.13 meV per atom in nine of ten, but about one magnetic run in fifty ended in another state."}, "notes": ["The hull is built from a list of measured and predicted phases of these elements, in the same method. Most of those were relaxed by a learned potential and then loosely by DFT, which in a few left the potential's cell as it was.", "The energies of the metals with a U, and of O₂, F₂ and Cl₂, each have a shift that is fitted to measured formation enthalpies.", "A label such as O1 counts that element's sites, in the structure's order.", "The formation energy is relative to Mo's fitted energy, black P (measured enthalpies usually start from red P or else from white P, which lies higher) and O₂'s fitted energy.", "The gap in r²SCAN+U may be too narrow, but a U on Mo or W can also open a gap in a crystal that is really a metal.", "r²SCAN+U can choose the wrong magnetic order, or give one to a crystal that really has none.", "A U can give moments to a compound with one d electron that really has none, as it does the metal SrVO₃, and VO₂, whose ions really pair."], "caution": "Some of these results are doubtful; see the notes after them.", "values": {"formation_energy_eV_per_atom": -2.171, "energy_above_hull_meV_per_atom": 80, "band_gap_eV": 1.62, "gap_is_direct": false, "least_direct_gap_eV": 1.71, "density_g_per_cm3": 3.88, "volume_Å3_per_atom": 12.64, "magnetic_order": "antiferromagnetic", "kind_of_order_is_decided_in_this_method": true, "net_moment_μB_per_formula_unit": 0.0, "dimensions_of_bonding": 3, "is_polar": true, "nearest_neighbours_Å": {"P–O": 1.53, "Mo–O": 1.71}, "neighbours": {"Mo": "6 O (1 at 1.71 and 5 at 2.00 to 2.14 Å) [MoO₆ octahedron, uneven bonds, angles 79 to 101°]", "P": "4 O (2 at 1.53, 1 at 1.55 and 1 at 1.56 Å)", "O1": "2 Mo at 1.71 and 2.14 Å (134° apart)", "O2, O3, O4 and O5": "1 P at 1.53 to 1.56 Å and 1 Mo at 2.00 to 2.03 Å (P–O–Mo 123 to 153°)"}, "shortest_distances_of_other_pairs_Å": {"Mo–Mo": 3.55}, "lowest_mixture_of_other_formulas": [{"formula": "Mo2O(PO4)(P2O7)", "space_group": "P2_1/c", "share_of_atoms": 0.809, "formation_energy_eV_per_atom": -2.306, "structure_is_from": "the Materials Project"}, {"formula": "MoO3", "space_group": "P2_1/c", "share_of_atoms": 0.191, "formation_energy_eV_per_atom": -1.901, "structure_is_from": "the Materials Project"}], "energy_above_that_mixture_meV_per_atom": 58}, "measured": ["Measured on MoOPO4 (P4/n): density 4.19 g/cm³ (single crystal, X-ray density, X-ray diffraction).", "Measured on MoOPO4 (P4/n): density 4.06 g/cm³ (single crystal, directly measured density).", "Measured on MoPO5 (Cc): volume 12.23 Å³/atom (300 K, diffraction)."], "structure": {"cell": {"a": 12.292, "b": 16.302, "c": 7.064}, "sites": [["Mo", "16b", 0.108, 0.1167, 0], ["P", "16b", 0.0006, 0.285, 0.8902], ["O", "16b", 0.0034, 0.4211, 0.3841], ["O", "16b", 0.0183, 0.1589, 0.2199], ["O", "16b", 0.0225, 0.3378, 0.0655], ["O", "16b", 0.0991, 0.2267, 0.8687], ["O", "16b", 0.1023, 0.2698, 0.4103]], "relaxed_in": "r²SCAN+U (U = 2.7 eV on Mo)", "before_relaxation": {"source": "a calculated one from the Alexandria database", "space_group": "Fdd2", "cell": {"a": 12.384, "b": 16.566, "c": 7.173}, "sites": [["Mo", "16b", 0.1124, 0.1189, 0], ["P", "16b", 0.0005, 0.2851, 0.8862], ["O", "16b", 0.0027, 0.4195, 0.3816], ["O", "16b", 0.0183, 0.1594, 0.217], ["O", "16b", 0.0213, 0.338, 0.0596], ["O", "16b", 0.0998, 0.2277, 0.8654], ["O", "16b", 0.1021, 0.2698, 0.406]]}}, "notes_on_the_results": {"notes": ["DFT reaches this structure both by itself and after a learned potential has taken the relaxation's first steps. No distortion of lower symmetry was looked for, except any that an order of spins or orbitals brings, so the crystal may be unstable against one.", "Through its 6 O, Mo shares corners with 2 Mo (Mo–O–Mo 134°) and 4 P. Through its 4 O, P shares corners with 4 Mo.", "The crystal lies 80 meV per atom above another structure of this formula, one from the Materials Project in space group P4/n. That structure has a formation energy of −2.251 eV per atom and 11.8 Å³ per atom, and is listed with 14 atoms in its primitive cell. On its own mesh of k-points, that structure's gap is 2.1 eV in r²SCAN+U (a full calculation may find another magnetic order, and a gap that differs by about 1 eV). The Materials Project or the COD lists a sample in that space group.", "The MoO₃ in the mixture lies 29 meV per atom below a measured form, which is in space group Pnma (COD 9014987).", "In rougher runs, whose k-points may differ, another magnetic order lies only 1.8 meV per Mo above the one that is given, and has a gap in r²SCAN+U that is about 0.4 eV narrower.", "Occupations of the d shells' natural orbitals, out of 1 for each spin, with U = 2.7 eV on Mo: Mo, majority 0.97, 0.40, 0.36, 0.34, 0.32 and minority 0.38, 0.33, 0.30, 0.28, 0.18.", "The electrons with a U may settle in several states, and this is the lowest that a search found in this cell.", "The band gap is indirect, from the zone-boundary point k = (1, 1, 0) to the zone-boundary point k = (0.5, 0.5, 0.5). The least direct gap lies at the zone-boundary point k = (0.5, 0.5, 0.5). Here k is in the reciprocal axes of the conventional cell."]}, "run_times": {"relaxation_and_ground_state": ["The learned potential PET-MAD, first guess at the structure, which DFT may not use (28 atoms): 23 s on 4 vCPUs (AMD EPYC).", "r²SCAN+U single point, 6 runs (28 atoms, 32 k-points): from 9 s (light settings) to 26 s (spin-polarised) on 4 vCPUs (AMD EPYC), summing to 2.0 min.", "r²SCAN+U single point, 16 runs (spin-polarised): from 7 s (28 atoms, 3×3×3 k-mesh, light settings) to 35 s (28 atoms, 108 k-points) on 16 vCPUs, summing to 4.0 min.", "r²SCAN+U search for the lowest filling of the orbitals, 3 runs (28 atoms, spin-polarised, light settings): from 14 s (2×2×2 k-mesh) to 4.0 min (12 k-points) on 4 vCPUs (AMD EPYC), summing to 7.4 min.", "r²SCAN+U relaxation, 2 runs (28 atoms, spin-polarised): 24 s (32 k-points, 8 steps) and 28 s (63 k-points, 10 steps) on 16 vCPUs (AMD EPYC).", "r²SCAN+U single point with band energies, 2 runs (28 atoms, 108 k-points, spin-polarised): 31 s (bands at 64 k-points) and 59 s (bands at 55 k-points) on 16 vCPUs.", "Together these used 2.3 vCPU-hours."]}}